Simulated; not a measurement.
{"formula": "Hg7InS6Cl5", "space_group": "P-1", "property": "the band gap in LAK, TASK, mTASK or HLE17, semilocal stand-ins for a hybrid", "method": {"name": "a meta-GGA made for gaps, starting from the crystal as relaxed in r²SCAN+rVV10", "program": "VASP 6.6.1", "settings": {"functional": "LAK"}, "run_in": "LAK", "in_general": "Each meta-GGA is self-consistent on the ground state's structure and magnetic order, without spin–orbit coupling. Against measured gaps, our mean signed errors for s–p semiconductors and for insulators over 4.5 eV were: TASK +0.1 and −0.5 eV, mTASK +0.4 and +0.5, LAK −0.2 and −2.4, HLE17 −0.3 and −1.7, and r²SCAN −0.6 and −2.5. All were low for oxides with empty d shells, and TASK averaged −0.7 in oxides and fluorides. VASP gives the levels, and our own scripts find the band edges. Any check in GPAW calls Libxc through a wrapper of our own for LAK and HLE17, and makes some of its PAW files afresh."}, "structure": {"cell": {"a": 7.41, "b": 10.382, "c": 13.747, "alpha": 108.74, "beta": 104.99, "gamma": 93.9}, "sites": [["Hg", "1a", 0, 0, 0], ["Hg", "1h", 0.5, 0.5, 0.5], ["Hg", "2i", 0.0277, 0.3893, 0.663], ["Hg", "2i", 0.2147, 0.368, 0.9444], ["Hg", "2i", 0.2887, 0.1239, 0.5617], ["Hg", "2i", 0.3125, 0.7139, 0.9404], ["Hg", "2i", 0.3703, 0.9571, 0.23], ["Hg", "2i", 0.3762, 0.4589, 0.2306], ["In", "2i", 0.1185, 0.8624, 0.6763], ["S", "2i", 0.0432, 0.4995, 0.8512], ["S", "2i", 0.1292, 0.2899, 0.5064], ["S", "2i", 0.1307, 0.8324, 0.0657], ["S", "2i", 0.3609, 0.6249, 0.3924], ["S", "2i", 0.3672, 0.2696, 0.0732], ["S", "2i", 0.396, 0.9311, 0.6015], ["Cl", "2i", 0.0261, 0.9215, 0.3282], ["Cl", "2i", 0.1372, 0.2059, 0.2489], ["Cl", "2i", 0.2611, 0.6454, 0.6687], ["Cl", "2i", 0.3226, 0.9748, 0.8674], ["Cl", "2i", 0.4829, 0.3191, 0.8301]], "relaxed_in": "r²SCAN+rVV10", "starting_structure": "a measured one from the Crystallography Open Database"}, "values": {"band_gap_in_LAK_in_eV": 2.1, "excess_of_the_least_direct_gap_over_the_band_gap_in_LAK_in_eV": 0.03}, "notes_on_the_results": {"notes": ["Band gap in LAK, by VASP, on the structure that r²SCAN+rVV10 gave: 2.10 eV, indirect, from the zone-boundary point k = (0, 0.5, −0.5) to Γ. The least direct gap is 2.13 eV, at Γ. Here k is in the reciprocal axes of the conventional cell.", "Band gap in r²SCAN+rVV10 itself, by our DFT code in the ground state: 1.86 eV, indirect, from the zone-boundary point k = (0, 0.5, −0.5) to Γ."]}, "run_times": {"this_calculation": ["VASP, LAK ground state and band-edge search (38 atoms, 12 k-points): 3.4 h on 16 vCPUs (AMD EPYC)."]}}